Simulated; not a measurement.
{"formula": "FrFeCr2O8", "space_group": "P-3", "property": "effective masses", "method": {"name": "r²SCAN+U without spin–orbit coupling or phonons, as the bare bands' conductivity masses, averaged over each edge's carriers at 300 K", "program": "The DFT code and BoltzTraP2 26.3.1"}, "notes": ["A carrier's mass is the harmonic mean over directions.", "The distance to the next band is the least at one k-point, among the states within 0.1 eV of the edge.", "The masses are averaged over magnetic domains.", "The moments are held in their order, which a real crystal may have lost at 300 K. Another order, even of nearly the same energy, can halve or double a heavy mass.", "Values are capped at 50 mₑ. A heavier mass is only rough, and the interpolation's noise can make it far too light.", "These masses can depend strongly on the U, and with the same U two codes differed by a quarter in one of our tests. Real carriers in such a crystal may hop as small polarons, which are left out.", "The remaining notes are on the crystal's structure and ground state.", "Nearly all the compounds of Fr from which the hull is built are copies of like elements' compounds, so a missing competing phase is likelier than usual.", "In our tests on oxides, the gap in r²SCAN with a U missed measured ones by 0.5 eV on average, and was about as often too wide as too narrow.", "r²SCAN+U can choose the wrong magnetic order, or give one to a crystal that really has none."], "caution": "Some of these results are doubtful; see the notes after them.", "structure": {"cell": {"a": 5.327, "c": 8.423}, "sites": [["Fr", "1a", 0, 0, 0], ["Fe", "1b", 0, 0, 0.5], ["Cr", "2d", "1/3", "2/3", 0.3006], ["O", "2d", "1/3", "2/3", 0.1102], ["O", "6g", 0.0923, 0.3379, 0.3614]], "relaxed_in": "r²SCAN+U (U = 2.5 eV on Fe and 1 eV on Cr)", "starting_structure": "a guess, made by putting other elements into another crystal's structure, with its cell estimated from like compounds, by learned potentials and a fit to DFT's volumes"}, "values": {"electron_mass_mₑ": 3.0, "electron_masses_by_direction_mₑ": {"in the ab plane": 2.0, "along c": "over 50"}, "electron_density_of_states_mass_mₑ": 5.7, "effective_density_of_conduction_states_at_300_K_per_cm3": 3.4e+20, "distance_to_the_next_conduction_band_of_its_spin_eV": 0.11, "hole_mass_mₑ": 7.2, "hole_masses_by_direction_mₑ": {"in the ab plane": 5.8, "along c": 13}, "hole_density_of_states_mass_mₑ": 7.6, "effective_density_of_valence_states_at_300_K_per_cm3": 5.3e+20, "distance_to_the_next_valence_band_of_its_spin_eV": 0.0}, "ground_state": {"method": "r²SCAN+U", "program": "dft", "energy_above_hull_meV_per_atom": 0, "magnetic_order": "antiferromagnetic"}, "notes_on_the_results": {"notes": ["Electrons: 2.01 mₑ in the ab plane and 120 along c, with a harmonic mean of 2.99. Their density-of-states mass, with all bands and valleys, is 5.74 mₑ. At the edge's own wavevector, the next band of its spin lies 0.18 eV higher. Among the states within 0.1 eV of the edge, that vertical distance falls to about 0.11 eV.", "The magnetic cell is twice as large as the crystal's primitive cell. That folds the bands, so the next band can be the same one, brought from another wavevector."], "on_the_method": {"known_error": "We have no test on magnets or on bands as narrow as its holes', whose masses depend strongly on the functional and the U, and whose real carriers often hop as small polarons."}}, "run_times": {"this_property": ["r²SCAN+U single point with band energies, 5 runs (24 atoms, 96 k-points, spin-polarised): from 59 s (bands at 16 k-points) to 3.4 min (bands at 320 k-points) on 16 vCPUs, summing to 9.4 min.", "BoltzTraP2, band interpolation and Boltzmann transport (24 atoms, 22 bands, 360 irreducible k-points): 11 s on 4 vCPUs (Intel Xeon).", "Together these used 2.5 vCPU-hours."]}}